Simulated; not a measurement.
{"formula": "NiFe2O4", "space_group": "Imma", "property": "the elastic constants, and the bulk, shear and Young's moduli, in a hybrid", "method": {"name": "small strains in a hybrid, starting from the crystal as relaxed in B3LYP", "program": "dft", "run_in": "B3LYP", "as_run": ["The DFT code strained the relaxed crystal in B3LYP. Its stresses aren't corrected for its coarse k-mesh, since r²SCAN may not hold this insulator's state."], "by_quantity": ["elastic constant C₁₁, elastic constant C₁₂, elastic constant C₁₃, elastic constant C₃₃, elastic constant C₄₄, elastic constant C₆₆: B3LYP; in the model cell's axes, which needn't be the real crystal's"], "in_general": "The crystal is strained slightly along each independent direction, in the hybrid that relaxed it and its own magnetic order. Each cell's atoms are relaxed on a coarse k-mesh, and r²SCAN's change of stress on a fine one corrects for that, except in a magnetic or correlated insulator, or where a strain nearly closes r²SCAN's gap. The moduli are Hill's means at 0 K. The DFT code relaxes the crystal and each strained cell's atoms, and gives the stresses. Our own scripts combine them and fit the constants.", "caveats": ["The real crystal is a cubic inverse spinel, with Ni and Fe mixed on the octahedral sites. This is an ordered model of it, in Imma, whose a and b axes lie at 45° to the cube's."]}, "caution": "Some of these results are doubtful; see the notes after them.", "structure": {"cell": {"a": 5.956, "b": 5.944, "c": 8.373}, "sites": [["Ni", "4a", 0, 0, 0], ["Fe", "4c", 0.25, 0.25, 0.25], ["Fe", "4e", 0, 0.25, 0.621], ["O", "8h", 0, 0.0142, 0.2489], ["O", "8i", 0.2422, 0.25, 0.0097]], "relaxed_in": "B3LYP", "starting_structure": "a calculated one from the Materials Project"}, "values": {"bulk_modulus_in_GPa": 187, "shear_modulus_in_GPa": 79, "Young's_modulus_in_GPa": 207}, "notes_on_the_results": {"notes": ["The DFT code strained the relaxed crystal in B3LYP. Its stresses aren't corrected for its coarse k-mesh, since r²SCAN may not hold this insulator's state.", "Elastic constants in GPa (atoms relaxed under strains of about 1%, x along a and y in the plane of a and b): C₁₁ = 309, C₁₂ = 115, C₁₃ = 140, C₂₂ = 298, C₂₃ = 150, C₃₃ = 267, C₄₄ = 88.4, C₅₅ = 92.4, C₆₆ = 63.2.", "A polycrystal, by Hill's mean: bulk modulus 187 GPa, shear modulus 78.6 GPa, Young's modulus 207 GPa, Poisson's ratio 0.32."]}, "run_times": {"this_calculation": ["B3LYP relaxation in a fixed cell for the elastic constants, 7 runs (14 atoms, 4×4×4 k-mesh, spin-polarised): from 3.5 min (3 steps) to 9.5 min (6 steps) on 16 vCPUs (AMD EPYC), summing to 50 min."]}}